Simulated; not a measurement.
{"formula": "V6AlSn", "space_group": "Pm-3", "property": "orbital make-up of the electronic states", "method": {"name": "r²SCAN, with Löwdin's projections of the states", "program": "our DFT code", "known_error": "In our tests on 61 crystals, our DFT code and VASP agreed within 0.05 eV on a centre and 1 point on a share nine times in ten, but another choice of orbitals often changes a share by 10 to 60% of itself, and typically moves a centre by 0.1 eV, or by 0.3 for an early metal's d and 0.7 for a metal's p."}, "notes": ["Our DFT code projects the states on free atoms' orbitals, made orthogonal by Löwdin's method, and our own script averages over energy, so counts and shares are approximate.", "A shell's centre is the mean energy of the middle 80% of its filled states, over all its element's atoms, and its marks are the means around their 10% and 90% points. Its count includes its share of the bonds, so a formally empty shell has one too.", "Energies are from the Fermi level, and states are counted down to −17 eV. A shell may have gaps between its marks, so its centre is a mean and needn't be a level. Weight in a distant band can pull a mark far out, and the centre too.", "Densities of states are of both spins, and are converged to about 5%, except beside narrow peaks and in dips. Those at the Fermi level are averaged over about 0.1 eV, so beside a steep edge they take in its tail.", "The rest of the states lies in shells that aren't named, such as most elements' outer s, or in no orbital, as between the atoms. Most metals' empty p shells aren't projected on, so their neighbours' counts and shares take in part of that weight.", "These states are calculated without spin–orbit coupling, which would split Sn 5p.", "The remaining notes are on the crystal's structure and ground state.", "r²SCAN can give a metal moments that are too large, or that the real one lacks, and can choose the wrong order."], "caution": "The crystal's structure or ground state is in some doubt; see the notes after the results.", "values": {"filled_shells": {"V 3d": {"electrons_per_atom": 4.0, "centre_eV": -1.45, "lower_mark_eV": -3.3, "upper_mark_eV": -0.3}, "Al 3p": {"electrons_per_atom": 2.7, "centre_eV": -2.53, "lower_mark_eV": -4.6, "upper_mark_eV": -0.9}, "Sn 5s": {"electrons_per_atom": 1.3, "centre_eV": -8.66, "lower_mark_eV": -9.4, "upper_mark_eV": -5.3}, "Sn 5p": {"electrons_per_atom": 3.3, "centre_eV": -3.44, "lower_mark_eV": -5.1, "upper_mark_eV": -1.3}}, "states_at_the_fermi_level_per_eV_per_atom": 0.81, "mean_states_per_eV_per_atom_in_ranges_from_the_fermi_level": {"−1.5 to 0 eV": 1.23, "−0.3 to 0 eV": 0.94, "0 to 0.3 eV": 0.46, "0 to 1.5 eV": 0.75}, "shares_at_the_fermi_level_percent": {"V 3d": 83, "Al 3p": 4, "Sn 5p": 3, "the rest": 10}, "states_at_the_fermi_level_per_eV_per_atom_of_its_element": {"V 3d": 0.9, "Al 3p": 0.28, "Sn 5s": 0.023, "Sn 5p": 0.18}}, "structure": {"cell": {"a": 4.94}, "sites": [["V", "6f", 0.2429, 0, 0.5], ["Al", "1a", 0, 0, 0], ["Sn", "1b", 0.5, 0.5, 0.5]], "relaxed_in": "r²SCAN", "starting_structure": "a calculated one from the Materials Project"}, "ground_state": {"method": "r²SCAN", "program": "our DFT code", "energy_above_hull_meV_per_atom": 59, "magnetic_order": "antiferromagnetic"}, "notes_on_the_results": {"notes": ["Within 1.5 eV of the Fermi level the density of states, per eV and atom and averaged over about 0.1 eV, is highest (1.88) at the lower end of that range. Within 1.5 eV of the Fermi level it is lowest (0.33) at +0.20 eV.", "The remaining notes are on the crystal's structure and ground state.", "In its magnetic order, a distortion strains the crystal by up to 0.6% and shifts atoms by up to 0.05 Å, which is averaged out in the structure that is given."]}, "run_times": {"this_property": ["Our DFT code, r²SCAN single point with density of states (8 atoms, 7×7×7 k-mesh, 13×13×13 k-mesh for the density of states, spin-polarised): 66 s on 16 vCPUs (AMD EPYC)."]}}